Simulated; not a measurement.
{"formula": "V3SiC", "space_group": "Cmcm", "property": "plasma frequency and Fermi velocity", "method": {"name": "r²SCAN", "program": "The DFT code and BoltzTraP2 26.3.1", "known_error": "In our tests on 28 metals, its plasma frequencies missed the measured ones by 13% in the median and were mostly too high, most of all in the magnets Fe and FeSn, at 1.7 and 2.6 times the measured."}, "notes": ["BoltzTraP2 interpolated the bands from 770 irreducible k-points. The sums over the Fermi surface are at 300 K, without spin–orbit coupling. The plasma frequency is Drude's, unscreened. All electrons are taken to have one mean free path λ, which isn't calculated. Correlations that make electrons heavier are left out."], "caution": "The crystal's structure or ground state is in some doubt; see the notes after the results.", "structure": {"cell": {"a": 3.046, "b": 9.691, "c": 7.759}, "sites": [["V", "4c", 0, 0.0475, 0.25], ["V", "8f", 0, 0.3656, 0.0499], ["Si", "4c", 0, 0.7464, 0.25], ["C", "4a", 0, 0, 0]], "relaxed_in": "r²SCAN", "starting_structure": "a calculated one, made by putting other elements into a structure from the Materials Project or the Crystallography Open Database and relaxing it with the learned potential PET-OMat"}, "values": {"plasma_frequency_eV": 3.14, "rms_fermi_velocity_1e5_m_per_s": 2.73, "resistivity_times_mean_free_path_1e-16_ohm_m2": 15.2, "lowest_plasma_frequency_eV": 2.43, "highest_plasma_frequency_eV": 4.18, "resistivity_times_mean_free_path_along_best_axis_1e-16_ohm_m2": 9.13, "resistivity_times_mean_free_path_along_worst_axis_1e-16_ohm_m2": 25.5}, "ground_state": {"method": "r²SCAN", "program": "dft", "energy_above_hull_meV_per_atom": 26, "magnetic_order": "none"}, "notes_on_the_results": {"notes": ["The plasma frequency is 4.18 eV along c, 2.49 along a and 2.43 along b, with a root mean square of 3.14.", "The resistivity times λ is 9.13 × 10⁻¹⁶ Ω m² along c, 20.5 along a and 25.5 along b, with a harmonic mean of 15.2.", "The remaining notes are on the crystal's structure and ground state.", "The crystal lies 26 meV per atom above another structure of this formula, one built by analogy with a form of Ce₃SiC, in space group Pnma."]}, "run_times": {"this_property": ["r²SCAN single point with band energies, 5 runs (10 atoms, 432 k-points): from 7 s (bands at 306 k-points) to 13 s (bands at 770 k-points) on 16 vCPUs (AMD EPYC), summing to 45 s.", "BoltzTraP2, band interpolation and Boltzmann transport, 3 runs (10 atoms, 9 bands): from 4 s (120 irreducible k-points) to 6 s (770 irreducible k-points) on 4 vCPUs (Intel Xeon), summing to 14 s.", "Together these used 13 vCPU-minutes."]}}